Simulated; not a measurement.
{"property": "adsorption energy beyond DFT", "adsorbate": "AlMe3", "adsorbate_name": "trimethylaluminium", "adsorbate_formula": "C3H9Al", "surface": "bare C54-TiSi₂(001)", "series": ["Adsorption of the methylaluminium chlorides on bare C54-TiSi₂(001), changing the number of Cl", "Adsorption of compounds of Al on bare C54-TiSi₂(001), changing the ligands", "Adsorption of the compounds MMe3 on bare C54-TiSi₂(001), changing the central atom M", "Adsorption of AlMe3 on bare silicides and aluminides, changing the compound"], "definition": "The energy of the slab with one adsorbate, less those of the relaxed clean slab and the free adsorbate, so that a negative one means binding. It has no zero-point, thermal or spin–orbit term.", "slab": "The slab was cut from the bulk crystal, with 4 atomic layers. The lowest 2 are held at the bulk's places. Its cell has 32 Ti and 64 Si, and one adsorbate on one side, which is 0.64 per nm².", "structures": "A value beyond DFT is from single points on r²SCAN+rVV10's lattice and structures, and not at its own minimum. The structure with the adsorbate is the lowest found in which it stays whole, from poses that learned potentials proposed. 3 of its C are each bonded to 1 Ti of the surface; its Al is bonded to 1 Si and 2 Ti of the surface; 2 of its H are each bonded to 1 Ti of the surface. Within the slab 2 Si–Si and 2 Si–Ti bonds opened and 1 Si–Ti and 1 Si–Si bonds formed.", "methods": {"RPA": "Exact exchange and the RPA's correlation on PBEsol's orbitals, with PAW, cutoffs of 570 eV for the orbitals and 200 eV for the response, and the DFT code's own corrections for that cutoff and for the mesh. It takes the whole slab, without spin, in a cell 22 Å high, with a shifted 2×2 mesh, and the free adsorbate in a box. The slab has Fermi–Dirac smearing of 0.1 eV.", "the functionals": "Plane-wave PAW DFT, with a dipole correction and Gaussian smearing of 0.2 eV, extrapolated to none. r²SCAN+rVV10 relaxed the slabs at a cutoff of 570 eV with a shifted 2×2 mesh, and their energies are single points with a Γ-centred 3×3 mesh. rev-vdW-DF2, vdW-DF2 and optB88-vdW each relaxed the lowest structure and its references again, with no search of its own (so a looser form may be lower in it) and with the slab scaled to its own lattice, at 510 eV (570 for vdW-DF2 and optB88-vdW). The free adsorbate is in a box, at Γ with 0.01 eV of smearing, relaxed from a conformer that the learned potential OrbMol chose. The DFT code's cutoffs are the middle of a smooth edge, and its single points have its search for lower electronic states. The slab's runs have no spin."}, "known_errors": {"beyond DFT": "This sort of face and adsorbate is unchecked against measurements. In tests of convergence alone, a finer mesh or a higher response cutoff moved the RPA by 0.01 eV (1%) on average.", "the functionals": "This sort of face wasn't checked against measurements. On others r²SCAN+rVV10 mostly bound small adsorbates too strongly, with mean errors of 23% for atoms, radicals and CO on bare metals, 31% for other molecules there and 41% on bare conducting compounds. Against the RPA on its own structures, on Cu, Ru, Mo and TiN, r²SCAN+rVV10 bound molecules more strongly by 0.42 eV on average (44%, in 38 cases), and atoms and radicals by 0.45 eV (12%, in 17). rev-vdW-DF2 did so by 21% and 13%. In 70 random cases, two searches that were at least as thorough as this one differed by over 0.05 eV in five (by up to 1.2 eV, or about 50%), and in a sixth only one of them found a minimum with the molecule whole. So a lower structure is missed in a few per cent or more. In 25 cases, 1.3 to 2 times the area moved the energy by 0.02 eV on average (1%), and 0.19 at most. On ten metallic faces two more held layers moved CO's and O's energies by 0.06 eV on average (2%), and by 0.13 at most."}, "notes": ["This four-layer slab takes a slight (2×1) distortion, which is calculated and not a measured one.", "The energies count from a single molecule, but its vapour can be largely dimers or larger clusters, from which it would bind less strongly.", "The energies here count from a higher, metastable form."], "adsorption_energy_eV": {"RPA": -1.33, "r²SCAN+rVV10": -1.95, "rev-vdW-DF2": -1.71}, "agreement": "All the methods agree on the sign.", "structure": {"about": "In Å, from the slab's nearest atom, with z along the outward normal.", "cell_ang": [[12.547, 0.0, 0.0], [-1.763, 12.492, 0.0], [0.0, 0.0, 27.0]], "adsorbate": ["Al -1.60 -2.07 1.33", "C -0.96 -3.71 2.43", "H -0.12 -3.29 3.00", "H -0.56 -4.72 2.17", "H -1.77 -3.95 3.12", "C -3.50 -1.71 2.19", "H -3.19 -1.84 3.23", "H -4.31 -2.47 2.08", "H -3.96 -0.70 2.18", "C -0.65 -0.43 2.25", "H -1.40 0.29 2.60", "H -0.35 -1.03 3.11", "H 0.28 0.15 2.07"], "nearest_atoms_of_the_slab": ["Ti 0.00 0.00 0.00", "Ti -0.80 -4.67 0.07", "Ti -4.47 -1.52 0.06", "Si -2.78 -3.27 -0.63", "Si 0.75 -2.46 -0.20", "Si -2.70 0.63 -0.23", "Si -6.30 -3.57 -0.04", "Si -5.32 0.94 -0.12", "Si -3.49 -5.16 0.62", "Si 1.79 1.96 -0.08", "Si 2.69 -0.58 -0.14", "Si 1.85 -5.46 -0.10", "Si -0.85 2.60 -0.10", "Si 0.14 -7.52 0.02", "Si -2.27 -6.96 -0.11", "Ti -2.25 -0.86 -2.20", "Si -7.24 -1.18 -0.08", "Si -4.23 -2.77 -2.32"]}, "run_times": ["the RPA on PBEsol's orbitals, in the DFT code, 2 runs (96 to 109 atoms): 405 to 416 s each on one H200.", "the RPA on PBEsol's orbitals, for the free adsorbate, in the DFT code (13 atoms): 27 s on one H100."]}